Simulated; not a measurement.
{"formula": "ZrZnGa", "space_group": "P6_3/mmc", "property": "optical response and colour of a metal", "method": {"name": "r²SCAN", "program": "dft", "known_error": "In our tests on 21 metals, its reflectance near 633 nm missed the measured one by 4 percentage points in the median, but by 19 to 28 in copper, TiN and AuAl₂, and in an earlier test by 38 in VN."}, "notes": ["The spectrum is that of independent particles, without local fields or spin–orbit coupling. The free electrons' damping isn't calculated, but taken as 0.1 eV. The transitions between bands are smeared by 0.1 eV, and their lifetimes, which would smooth peaks and dips, are left out.", "A reflectance is a flat surface's at normal incidence, and the colour is that of its mirror reflection in daylight. They and ε are means over polarisations. The film is free-standing and has that mean ε, and the sunlight is AM1.5G. The sphere is far smaller than the wavelength, and a value for a range is a mean over photon energy. The dip is the lowest clear local minimum from 390 to 750 nm, and its place is only rough.", "The lowest plasmon is taken as the first energy at which ε₁ rises through zero with an ε₂ under 2, or under 5 if that zero is sharp. The strongest peak of energy loss can lie far higher. Over 8 eV ε₁ often grazes zero, so the plasmon can be many eV wide, and another zero could have counted. Its energy hasn't been tested against measurement."], "values": {"unscreened_plasma_energy_of_free_electrons_eV": 3.99, "least_unscreened_plasma_energy_over_polarisations_eV": 2.99, "polarisation_of_plasmon_and_onset": "along c", "lowest_plasmon_eV": 15.87, "interband_onset_eV": null, "reflectance_percent": {"450 nm": 44, "550 nm": 48, "633 nm": 51, "650 nm": 51}, "permittivity_at_633_nm": {"ε1": 4.4, "ε2": 20}, "dip_in_reflectance": {"wavelength_nm": 420, "reflectance_percent": 44}, "interband_ε2": {"0.5 eV": 14, "0.75 eV": 18, "1 eV": 23, "1.25 eV": 23, "1.5 eV": 23, "2 eV": 19, "3 eV": 15, "5 eV": 13}, "colour_CIELAB": {"L*": 75, "a*": 2, "b*": 4, "C*": 4}, "sunlight_absorbed_by_an_opaque_piece_percent": 49, "daylight_through_a_10_nm_film_percent": 26, "width_of_hyperbolic_range_eV": 0.0, "absorption_of_a_small_sphere_in_water_um2_per_um3": {"400 to 700 nm": 12, "700 to 1350 nm": 4.8}, "mean_interband_ε2_from_800_to_2500_nm": 21}, "structure": {"cell": {"a": 4.259, "c": 6.518}, "sites": [["Zr", "2a", 0, 0, 0], ["Zn", "2c", "1/3", "2/3", 0.25], ["Ga", "2d", "1/3", "2/3", 0.75]], "relaxed_in": "r²SCAN", "starting_structure": "a calculated one from the Alexandria database"}, "ground_state": {"method": "r²SCAN", "program": "dft", "energy_above_hull_meV_per_atom": 0, "magnetic_order": "none"}, "notes_on_the_results": {"notes": ["The free electrons' plasma energy is 3.99 eV (3.0 across c and 5.5 along c). The plasmon is given for light polarised along c, where the crystal conducts best. That polarisation's ε₁ first rises through zero at 0.94 eV, but with an ε₂ of 18 that is too damped to count as a plasmon. The lowest zero that is sharp, or has little loss, is the plasmon at 15.87 eV.", "Up to 8 eV, the mean ε₂ of the transitions between bands has local peaks of 24 at 1.2 eV and 18 at 4.2 eV. For light polarised along c, the ε₂ of the transitions between bands is already over 1 at 0.3 eV, the lowest energy that is looked at, so no onset is given. A clear window, in which it stays under 1 just above the plasmon, is looked for only where the plasmon lies under 5 eV.", "At 633 nm, by axis, ε is 7.7 + 18i across c and −2.0 + 23i along c. Depending on the polarisation, it reflects 48% across c and 57% along c, a contrast of 10 points by the unrounded values.", "The absorption of a small sphere of it in water has no strong, clear peak between 0.5 and 5 eV, but rises to 42 μm² per μm³ by 5 eV. The sphere's plasmon needs ε₁ near −3.5 and a small ε₂.", "From 1.84 eV to 2.39 eV, ε₁ is negative for one polarisation and positive for another, and that is the widest of several such stretches. But to count as hyperbolic it has to be larger in size than ε₂ in both, and no such range is 0.05 eV wide. Within that stretch it comes nearest at 2.08 eV, where ε is 7.0 + 18i across c and −2.6 + 20i along c."]}, "run_times": {"this_property": ["r²SCAN single point with independent-particle optics (6 atoms, 700 k-points, 79 bands, k·p interpolation between the k-points): 35 s on 4 vCPUs (AMD EPYC)."]}}